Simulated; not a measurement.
{"formula": "ZrP2O6F2", "space_group": "P-3m1", "property": "large polarons", "method": {"name": "r²SCAN+rVV10, by Fröhlich's model and Feynman's solution of it, from the band masses, the Born charges and the vibrations at Γ, with the response to a field in r²SCAN", "program": "dft", "known_error": "In our tests on six simple semiconductors and halides, the electrons' coupling lay within 20% of the value that follows from measurements in five (listed by Devreese, arXiv:cond-mat/0004497) and was half of it in CuCl (whose measured phonon we took from memory), and holes, edges of d or f bands and compounds of Pb, Bi or Po weren't tested."}, "notes": ["Masses are in electron masses, at the polar phonons' energy from each band edge, and α is the Fröhlich coupling. The model leaves out short-range forces, which can trap a carrier whatever its α.", "The remaining notes are on the crystal's structure and ground state.", "The gap in r²SCAN+rVV10 is typically 20 to 30% too narrow, by our tests."], "caution": "Some of these results are doubtful; see the notes after them.", "structure": {"cell": {"a": 5.464, "c": 5.695}, "sites": [["Zr", "1a", 0, 0, 0], ["P", "2d", "1/3", "2/3", 0.2771], ["O", "6i", 0.1796, 0.8204, 0.2067], ["F", "2d", "1/3", "2/3", 0.549]], "relaxed_in": "r²SCAN+rVV10", "starting_structure": "a calculated one, made by putting other elements into a structure from the Materials Project or the Crystallography Open Database and relaxing it with the learned potential PET-OMat"}, "values": {"electron_frohlich_coupling": 3.63, "electron_polaron_binding_meV": 298, "electron_polaron_mass_m_e": 3.5, "hole_frohlich_coupling": 5.18, "hole_polaron_binding_meV": 435, "hole_polaron_mass_m_e": null, "mean_longitudinal_polar_phonon_meV": 78}, "ground_state": {"method": "r²SCAN+rVV10", "program": "dft", "energy_above_hull_meV_per_atom": 0, "magnetic_order": "none"}, "notes_on_the_results": {"notes": ["ε∞ is 2.72 and ε₀ is 7.25, and 1/ε∞ − 1/ε₀, as a mean over directions, is 0.227. The longitudinal polar modes that screen most lie between 40 and 159 meV. One mean stands for them only roughly.", "Electrons, at Γ: the conductivity mass is 1.2, and α uses ⟨√m⟩² = 1.4. Summed over the polar modes, α is 3.63, and with a mean phonon of 78 meV the length √(ħ/2mω) is 6.0 Å. The polaron is bound by 298 meV, and its mass is 3.5. With the band's anisotropy, the coupling is taken to add to the polaron's mass as α = 4.45 would in a round band. By direction and band, the masses run from about 0.82 to 5.9 or more, so one mass stands for them only roughly. So heavy a carrier, with so short a length, may really be a small polaron, which this model doesn't describe.", "Holes, at Γ: the conductivity mass is 2.3, and α uses ⟨√m⟩² = 2.8. Summed over the polar modes, α is 5.18, and with a mean phonon of 78 meV the length √(ħ/2mω) is 4.2 Å. The polaron is bound by 435 meV, and its mass is 23. With the band's anisotropy, the coupling is taken to add to the polaron's mass as α = 6.54 would in a round band. By direction and band, the masses run from about 1.6 to 15 or more, so one mass stands for them only roughly. The polaron's mass counts as no value, since at so strong a coupling it rises steeply with any error in α, and the carrier may trap itself.", "The lowest vibration at Γ, at 12 cm⁻¹, is too near zero to tell whether the crystal would distort.", "The remaining notes are on the crystal's structure and ground state.", "The crystal's relaxation moved far from the starting structure."]}, "run_times": {"this_property": ["r²SCAN+rVV10 finite-difference Γ-point phonons with their ground state (11 atoms, 72 k-points): 23 s on 16 vCPUs (AMD EPYC).", "r²SCAN DFPT permittivity and Born charges with their ground state (11 atoms, 72 k-points, further k-points of its own for the field's response): 13 s on 16 vCPUs (AMD EPYC).", "r²SCAN+rVV10 single point with band energies (11 atoms, 72 k-points, bands at 56 k-points): 10 s on 4 vCPUs (AMD EPYC).", "Together these used 10 vCPU-minutes."]}}